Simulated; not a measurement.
{"formula": "CH5N5O", "space_group": "Fdd2", "property": "band gap", "method": {"name": "HSE06, without phonons or spin–orbit coupling, but for the values that name the coupling", "program": "dft", "known_error": "In our tests on crystals of molecules or rare-gas atoms, HSE06's gap was 2 to 4.6 eV narrower than our G₀W₀'s and 3.8 narrower than one measured band gap, though 0.3 above one edge of absorption."}, "structure": {"cell": {"a": 16.213, "b": 27.163, "c": 3.765}, "sites": [["C", "16b", 0.0151, 0.1425, 0], ["H", "16b", 0.0692, 0.2741, 0.5726], ["H", "16b", 0.0847, 0.2235, 0.8171], ["H", "16b", 0.0947, 0.0206, 0.5686], ["H", "16b", 0.1034, 0.4832, 0.714], ["H", "16b", 0.0962, 0.3801, 0.7783], ["O", "16b", 0.0199, 0.188, 0.0617], ["N", "16b", 0.0305, 0.4341, 0.5035], ["N", "16b", 0.037, 0.0679, 0.8221], ["N", "16b", 0.0455, 0.3882, 0.6179], ["N", "16b", 0.0674, 0.1138, 0.81], ["N", "16b", 0.1144, 0.2503, 0.6643]], "relaxed_in": "r²SCAN+rVV10", "starting_structure": "a calculated one from the Materials Cloud three-dimensional crystals database, as copied in the data set Massive Atomic Diversity"}, "values": {"band_gap_eV": 5.16, "gap_type": "direct", "valence_top_at": "Γ", "conduction_bottom_at": "Γ", "least_direct_gap_eV": 5.16, "band_gap_with_spin_orbit_eV": 5.16}, "ground_state": {"method": "r²SCAN+rVV10", "program": "dft", "energy_above_hull_meV_per_atom": 155, "band_gap_eV": 4.1, "magnetic_order": "none"}, "notes_on_the_results": {"notes": ["Spin–orbit coupling doesn't change the gap in r²SCAN on this structure, and so is taken not to change HSE06's."]}, "run_times": {"this_property": ["HSE06 single point (48 atoms, 24 k-points): 23 s on 16 vCPUs (AMD EPYC).", "r²SCAN single point (48 atoms, 36 k-points): 21 s on 4 vCPUs (AMD EPYC).", "r²SCAN single point (48 atoms, 135 k-points): 16 s on 16 vCPUs (AMD EPYC).", "r²SCAN single point with band energies, 2 runs (48 atoms, 36 k-points): 9 s (bands at 4 k-points) and 56 s (bands at 72 k-points) on 16 vCPUs.", "r²SCAN+SOC single point with band energies (48 atoms, 36 k-points, with a search for the band edges over many further k-points): 63 s on 16 vCPUs (AMD EPYC).", "Together these used 46 vCPU-minutes.", "Of these, the runs added for a study of the band edges with spin–orbit coupling (methods run: r²SCAN, r²SCAN+SOC) used 40 vCPU-minutes.", "A calculation may also rest on runs that weren't added for it."]}}